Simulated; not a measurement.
{"formula": "Eu7Cl2F12", "space_group": "P-6", "property": "Bader charges", "method": {"name": "r²SCAN, with Bader's analysis of the density", "program": "our DFT code", "known_error": "In our tests on over 100 crystals, our DFT code's and VASP's mean charges of an element differed by 0.01 e in the median, and by about 0.3 e at most, in perchlorates, where our DFT code's match a calculation with all the electrons."}, "notes": ["A Bader charge is not an oxidation state: in a salt it's usually smaller, and in an alloy it also counts how the atoms share the space.", "Our own script averages the atoms' charges, and gives any maximum of the density on a bond between two like atoms of a non-metal or metalloid to those atoms.", "The remaining notes are on the crystal's structure and ground state.", "r²SCAN can make the volume of a compound of divalent Eu 5% too small.", "r²SCAN puts europium's filled 4f states too high, so the real gap may be much wider than r²SCAN's.", "r²SCAN can choose the wrong magnetic order, or give one to a crystal that really has none."], "caution": "The crystal's structure or ground state is in some doubt; see the notes after the results.", "values": {"mean_charges_e": {"Eu": 1.68, "Cl": -0.82, "F": -0.84}, "mean_basin_volumes_Å3": {"Eu": 17.6, "Cl": 26.9, "F": 13.2}}, "structure": {"cell": {"a": 9.98, "c": 3.894}, "sites": [["Eu", "1a", 0, 0, 0], ["Eu", "3j", 0.4104, 0.1119, 0], ["Eu", "3k", 0.1148, 0.7119, 0.5], ["Cl", "1c", "1/3", "2/3", 0], ["Cl", "1f", "2/3", "1/3", 0.5], ["F", "3j", 0.1192, 0.2762, 0], ["F", "3j", 0.4303, 0.3688, 0], ["F", "3k", 0.0479, 0.4353, 0.5], ["F", "3k", 0.2153, 0.1203, 0.5]], "relaxed_in": "r²SCAN", "starting_structure": "a calculated one from the Materials Project"}, "ground_state": {"method": "r²SCAN", "program": "our DFT code", "energy_above_hull_meV_per_atom": 0, "magnetic_order": "ferromagnetic", "kind_of_order_is_decided_in_this_method": false}, "notes_on_the_results": {"notes": ["The remaining notes are on the crystal's structure and ground state.", "The magnetic order is undecided, since the lowest states are too close to rank with confidence.", "The gap depends on the order: in r²SCAN and on the same k-points, another state, with a net moment of 7.0 μB per formula unit, has a gap that is 0.14 eV wider."]}, "run_times": {"this_property": ["Our DFT code, r²SCAN single point with Bader charges (21 atoms, 160 k-points, spin-polarised): 69 s on 16 vCPUs (AMD EPYC)."]}}